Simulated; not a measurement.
{"formula": "NaHg2OsO4", "space_group": "I-4m2", "property": "electric field gradients and quadrupole couplings", "method": {"name": "r²SCAN+rVV10", "program": "dft", "known_error": "These runs use the DFT code's usual PAW data, as the ground state did."}, "notes": ["The gradients are for atoms at rest. Vzz is the tensor's principal value of largest size. A coupling is the size of eQVzz/h, for the isotope's tabulated quadrupole moment Q (Stone, IAEA, INDC(NDS)-0833, 2021). A site's number counts its element's sites in the structure's order.", "Spin–orbit coupling is left out, which can move the gradients at and beside Hg and Os. In our tests it moved some heavy elements' by next to nothing, and Bi's in Bi₂Se₃ by over half.", "The gradients are those of the magnetic state, whose order, uneven filling of the orbitals or slight distortion can give a site a gradient or an asymmetry that the structure's symmetry forbids. Where it makes a site's atoms differ, the largest is given. An NQR line leaves out the hyperfine field of that order, which would split it.", "The gradient at Os depends on how its open d shell is filled, which spin–orbit coupling, left out here, can change. In our tests on four salts of Fe with nearly degenerate d orbitals, the splittings were mostly 1.6 to 3 times too large.", "The remaining notes are on the crystal's structure and ground state.", "Without a U, the gap in r²SCAN+rVV10 of a compound with moments on an open d shell can be several times too narrow.", "The magnetic orders were compared without spin–orbit coupling, which is strong on Os, and can change which is lowest.", "r²SCAN+rVV10 can choose the wrong magnetic order, or give one to a crystal that really has none."], "caution": "Some of these results are doubtful; see the notes after them.", "values": {"sites": {"Na": {"Vzz_1e21_V_per_m2": 1.39, "asymmetry": 0.0, "isotope": "23Na", "quadrupole_coupling_size_MHz": 3.51, "highest_NQR_line_MHz": 1.75}, "Hg1": {"Vzz_1e21_V_per_m2": 1.21, "asymmetry": 0.0, "Vzz_axis": "along c (towards a neighbouring Na)", "isotope": "201Hg", "quadrupole_coupling_size_MHz": 11.3, "highest_NQR_line_MHz": 5.65}, "Hg2": {"Vzz_1e21_V_per_m2": -2.46, "asymmetry": 0.0, "Vzz_axis": "along c", "isotope": "201Hg", "quadrupole_coupling_size_MHz": 23.0, "highest_NQR_line_MHz": 11.5}, "Os": {"Vzz_1e21_V_per_m2": 21.0, "asymmetry": 0.0, "isotope": "189Os", "quadrupole_coupling_size_MHz": 437, "highest_NQR_line_MHz": 219}, "O": {"Vzz_1e21_V_per_m2": -6.75, "asymmetry": 0.86, "isotope": "17O", "quadrupole_coupling_size_MHz": 4.18, "highest_NQR_line_MHz": 1.13}}}, "structure": {"cell": {"a": 6.73, "c": 7.916}, "sites": [["Na", "2a", 0, 0, 0], ["Hg", "2b", 0, 0, 0.5], ["Hg", "2c", 0, 0.5, 0.25], ["Os", "2d", 0, 0.5, 0.75], ["O", "8i", 0.296, 0, 0.1153]], "relaxed_in": "r²SCAN+rVV10", "starting_structure": "a calculated one from the Alexandria database"}, "ground_state": {"method": "r²SCAN+rVV10", "program": "dft", "energy_above_hull_meV_per_atom": 168, "magnetic_order": "antiferromagnetic"}, "notes_on_the_results": {"notes": ["We haven't compared a gradient at Hg1, Hg2 and Os with measurement, so the known error doesn't cover it.", "Where the asymmetry is near 1, Vzz's sign and axis say little."]}, "run_times": {"this_property": ["r²SCAN+rVV10 single point with electric field gradients (16 atoms, 256 k-points, spin-polarised): 1.8 min on 4 vCPUs (Intel Xeon)."]}}